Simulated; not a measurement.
{"formula": "CaCTeO5", "space_group": "Pbca", "property": "surface energy and band edges", "of": {"face": "(0 1 0)", "terminations": ["O, with Ca at 0.37 Å beneath it as cut", "O, with Te at 1.04 Å beneath it as cut"]}, "method": {"name": "r²SCAN on a slab, with HSE06 for the band edges that are marked so", "program": "dft", "known_error": "In our tests on ten faces, ionisation energies were on average 0.4 eV off in HSE06 and 0.8 in r²SCAN, and up to 1.1 and 1.7 too low (MgO), and seven faces' affinities 0.3 and 0.4 eV off on average, and up to 0.9 and 1.2; the surface energy is untested."}, "notes": ["The band edges are the crystal's own, and leave out the face's states in the gap, which either side may hold.", "The cut breaks 8.2 Ca–O (2.37 to 2.50 Å) and 2.7 Te–O (2.31 Å) bonds per nm², for the two new faces together.", "The slab's two sides differ, so its energy and stress are their means, and any pair of numbers is in the order of the terminations.", "The slab is bare and stoichiometric. A learned potential (PET-OMat) chose its cut and starting positions, from which r²SCAN relaxed it, with its middle held. A reconstruction may have been missed.", "The values leave out spin–orbit coupling.", "The remaining notes are on the crystal's structure and ground state.", "The gap in r²SCAN is typically 20 to 30% too narrow, by our tests."], "structure": {"cell": {"a": 6.94, "b": 11.176, "c": 10.588}, "sites": [["Ca", "8c", 0.0189, 0.1721, 0.01], ["C", "8c", 0.2353, 0.2385, 0.2439], ["Te", "8c", 0.0922, 0.5154, 0.8665], ["O", "8c", 0.0213, 0.6086, 0.0263], ["O", "8c", 0.1426, 0.1391, 0.2252], ["O", "8c", 0.1572, 0.5031, 0.4194], ["O", "8c", 0.2199, 0.7301, 0.8574], ["O", "8c", 0.2272, 0.6961, 0.6492]], "relaxed_in": "r²SCAN", "starting_structure": "a measured one from the Crystallography Open Database", "slab": {"atoms": 128, "thickness_A": 22.4, "surface_cell": {"a": 6.94, "b": 10.59, "gamma": 90.0}}}, "values": {"mean_surface_energy_J_per_m2": 0.57, "ionisation_energy_eV": [6.8, 7.27], "electron_affinity_eV": [2.32, 2.78], "ionisation_energy_hse06_eV": [7.53, 7.89], "electron_affinity_hse06_eV": [2.06, 2.42], "filled_surface_states_above_valence_top_eV": 0.45, "empty_surface_states_below_conduction_bottom_eV": 0.72, "mean_tensile_surface_stress_averaged_over_directions_N_per_m": 0.8, "outer_atoms_move_out_from_slab_middle_A": [{"O": 0.03}, {"O": -0.04}]}, "ground_state": {"method": "r²SCAN", "program": "dft", "energy_above_hull_meV_per_atom": 0, "magnetic_order": "none"}, "run_times": {"this_property": ["The learned potential PET-OMat, first guess at the structure, which DFT may not use (64 atoms): 18 s on 4 vCPUs (AMD EPYC).", "The learned potential PET-OMat, screening and relaxations of candidate slabs, 4 runs: from 6.0 min (at most 128 atoms, 1 face) to 24 min (at most 200 atoms, 6 faces) on 16 vCPUs, summing to 48 min.", "r²SCAN relaxation in a fixed cell, 6 runs (cell with vacuum): from 67 s (64 atoms, 6 k-points, 9 steps) to 7.0 min (256 atoms, 4 k-points, 7 steps) on 16 vCPUs, summing to 21 min.", "r²SCAN single point, 13 runs: from 15 s (64 atoms, 18 k-points) to 3.8 min (256 atoms, 4 k-points, cell with vacuum) on 16 vCPUs (Intel Xeon), summing to 17 min.", "r²SCAN single point with band energies, 4 runs: from 14 s (64 atoms, 12 k-points, bands at 1 k-point) to 16 min (256 atoms, 4 k-points, bands at 14 k-points, cell with vacuum) on 16 vCPUs (Intel Xeon), summing to 33 min.", "HSE06 single point with band energies (64 atoms, 12 k-points, bands at 1 k-point): 48 s on 32 vCPUs (Intel Xeon).", "HSE06 single point, 3 runs (cell with vacuum): from 99 s (64 atoms, 4 k-points) to 5.8 min (192 atoms, 1 k-point) on 16 vCPUs (Intel Xeon), summing to 11 min.", "Together these used 35 vCPU-hours.", "These runs were for 3 cuts of its faces together."]}}